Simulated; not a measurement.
{"material": "amorphous SiO₂/largely crystalline HfO₂ with an oxide layer of 50% Ba and 50% Ga", "family": "dipole layers between amorphous silica and largely crystalline hafnia", "design": {"dopant": "Ga", "codopant": "Ba", "share": 50}, "added_cations_1e14_per_cm2": {"Ba": 3.63, "Ga": 3.63}, "method": "Learned potentials made this structure. NEP89 quenched the two films, and PET-MAD relaxed them, and then, with every mass set to 25 u, melted the middle of the stack at 5000 K, held it at 3200 K for 4.5 ps, cooled it to 1400 K in 9 ps and then to 100 K, and relaxed it. r²SCAN at 500 eV (PAW, Γ point, dipole correction) then relaxed it for up to 12 steps, towards 0.12 eV/Å. Atoms tagged 0 stayed where the potentials put them, and those tagged 2 moved as one body. The undoped stacks' and crystalline oxides' values were calculated beforehand in the DFT code, with the same PAW files. A threshold shift is the vacuum step of a blank, which is the same stack with a layer of HfO₂, less this stack's.", "check_against_measurements": "This method missed its check: for six elements, differences between mean shifts were 0.32 V off, where 0.25 was allowed and predicting no change gives 0.44. That supports a large change's direction, and not its size. The other quantities are unchecked. No measured shift was compared for Ba. No measured shift was compared for Ga.", "limits": "There is no silicon channel, gate metal or fixed charge, and the layer was put at the interface by hand. The potentials have no explicit long-range electrostatics. PET-MAD's energies favour large dipoles more than r²SCAN's do, so it probably exaggerates differences between layers. The slab's free faces can set its gap. The melt's height is fixed by an assumed volume for each oxide, which the added thickness mostly repeats.", "note": "This is one small glass. Its step scatters from glass to glass by 0.6 to 1.2 V, depending on the layer, so only the mean of many is a prediction. A state's shares are as the DFT code divides it among the atoms, and another division would give other shares.", "zero_of_the_shifts": "The blank only adds HfO₂ to HfO₂, which should shift nothing, yet its vacuum step lies 0.26 ± 0.05 V from that of the stack with no layer, for an unknown cause. So the zero of these shifts is unsure by about that much, and those from the blank were mostly more negative than the measured ones.", "threshold_shift_of_all_cells_V": {"mean": -0.695, "standard_error": 0.082, "cells": 128, "mean_from_the_stack_with_no_layer": -0.43}, "r2SCAN": {"vacuum_step_hafnia_less_silica_eV": -1.577, "slab_gap_eV": 3.627, "highest_filled_state_shares": {"O": 0.93, "Si": 0.04, "Hf": 0.0, "Ba": 0.02, "Ga": 0.01}, "lowest_empty_state_shares": {"O": 0.59, "Si": 0.01, "Hf": 0.12, "Ba": 0.08, "Ga": 0.2}, "threshold_shift_V": 0.287, "largest_force_left_eV_per_angstrom": 0.11, "dopants": {"Ba": {"effective_coordination_number": 5.0, "oxygen_bond_angstrom": 2.7, "share_of_its_oxygens_on_Si": 0.55, "share_of_its_oxygens_on_Hf": 0.35}, "Ga": {"effective_coordination_number": 4.27, "oxygen_bond_angstrom": 1.888, "share_of_its_oxygens_on_Si": 0.21, "share_of_its_oxygens_on_Hf": 0.64}}, "Si_O_Si_bridges": 45, "oxygens_on_one_Si": 6, "O_O_bonds": 0}, "structure_from_the_learned_potentials": {"cell_angstrom": [10.5, 10.5, 29.0], "elements": "O Si O Si O O O Si Si Si Si O O O O O O O Si O O O O O O O O Si Si O O O Si Si Si Si O O O O O Si O Si Si O O Si O O O Si Si Si O O Si O O O O O O O O O O Si Si O O Si O O O Hf Hf O O O O Hf Hf O O Hf O O O Hf Hf O Hf O O O O O O Hf Hf Hf O Hf Hf O O O O O O O O O Hf Hf Hf O O O O Hf Hf O O O Hf O O Hf O Hf Hf O Hf O O O O Hf O O O O O O Ba O O Ga Ba Ba Ga O Ga O O Ga Ba O O O", "tags": "000111001000100001110011001000101100001100001110000111111100111110111110122111221122221221111121112222111211111111122221222222111121212122122222111111111111111111", "positions_angstrom": [[5.39, 8.342, 5.726], [2.246, 3.444, 5.809], [2.34, 6.485, 7.793], [2.312, 8.908, 11.396], [9.256, 5.177, 10.689], [5.451, 9.959, 12.222], [1.194, 2.421, 5.092], [0.856, 8.887, 6.308], [7.909, 4.565, 9.966], [4.861, 2.137, 6.424], [2.404, 6.354, 6.164], [0.125, 1.775, 7.417], [9.584, 9.609, 10.323], [1.341, 10.381, 5.87], [5.27, 7.155, 8.041], [6.27, 3.005, 6.436], [5.158, 4.375, 8.284], [3.399, 3.764, 10.044], [1.7, 1.323, 11.118], [5.613, 7.117, 12.517], [3.773, 2.955, 5.517], [7.704, 4.504, 8.32], [9.169, 9.851, 13.058], [3.596, 4.708, 12.686], [3.962, 6.274, 5.796], [1.108, 8.76, 7.905], [2.388, 8.076, 10.026], [6.443, 4.4, 7.289], [5.823, 9.786, 6.339], [7.312, 9.922, 5.75], [7.399, 0.488, 10.147], [1.628, 7.661, 5.569], [7.043, 6.385, 12.224], [6.958, 1.868, 10.891], [0.986, 2.712, 8.397], [5.941, 8.342, 8.897], [6.418, 5.698, 6.296], [5.719, 9.681, 7.968], [2.606, 10.49, 11.14], [0.843, 8.847, 12.078], [4.353, 1.982, 7.975], [0.433, 1.247, 5.913], [5.031, 0.62, 5.866], [8.786, 10.09, 6.303], [10.158, 9.92, 11.788], [5.11, 8.306, 10.258], [3.421, 8.284, 12.366], [1.553, 7.498, 8.807], [9.752, 8.802, 6.04], [9.444, 0.815, 5.451], [1.853, 4.984, 5.474], [2.769, 4.027, 11.545], [0.25, 5.141, 10.078], [4.995, 8.513, 11.864], [0.252, 0.95, 11.808], [2.308, 2.502, 12.03], [8.305, 8.519, 13.542], [5.566, 2.408, 10.239], [0.121, 3.906, 9.044], [8.699, 10.322, 7.918], [7.524, 8.408, 9.252], [6.856, 5.474, 10.852], [7.415, 5.526, 13.556], [0.367, 6.589, 9.398], [1.531, 1.774, 9.586], [2.088, 3.343, 7.408], [1.34, 4.832, 11.226], [8.276, 9.859, 9.398], [4.587, 3.112, 9.156], [8.045, 3.024, 10.436], [7.058, 1.929, 12.484], [5.295, 6.881, 6.439], [7.109, 0.171, 16.347], [7.763, 0.471, 23.904], [7.435, 9.221, 22.091], [4.841, 5.805, 19.823], [7.367, 0.534, 18.326], [0.826, 7.399, 20.25], [10.204, 0.476, 23.853], [4.906, 9.227, 21.895], [2.002, 7.426, 16.395], [1.946, 3.908, 18.192], [1.072, 3.971, 22.38], [2.512, 3.969, 23.906], [4.953, 7.475, 23.853], [8.909, 5.721, 23.48], [8.805, 0.494, 19.902], [7.763, 3.971, 23.908], [2.186, 2.221, 22.092], [9.903, 2.225, 19.676], [7.402, 7.404, 18.478], [3.6, 0.395, 19.876], [7.495, 3.992, 17.948], [8.615, 9.182, 18.134], [2.513, 0.47, 23.906], [8.817, 7.446, 20.003], [0.832, 0.513, 20.22], [0.83, 9.212, 18.378], [7.435, 2.222, 22.092], [3.657, 5.72, 23.481], [3.658, 9.219, 23.48], [6.322, 3.972, 22.381], [7.517, 4.39, 16.04], [9.882, 5.673, 19.727], [9.884, 9.236, 19.787], [2.185, 9.221, 22.091], [3.31, 2.496, 18.539], [6.121, 7.481, 20.21], [0.72, 5.82, 18.118], [5.602, 3.952, 20.297], [9.984, 5.286, 15.236], [8.636, 2.155, 17.968], [6.047, 9.103, 18.17], [0.834, 3.99, 20.096], [4.866, 2.107, 19.76], [1.072, 0.471, 22.38], [8.909, 2.221, 23.481], [10.204, 3.976, 23.85], [10.158, 2.228, 21.896], [8.646, 5.791, 18.075], [7.764, 7.471, 23.905], [1.073, 7.471, 22.378], [8.908, 9.221, 23.48], [2.513, 7.469, 23.904], [10.157, 9.23, 21.894], [10.156, 5.73, 21.894], [4.749, 9.189, 19.735], [3.339, 9.043, 18.174], [0.795, 2.117, 18.15], [2.105, 7.392, 18.704], [2.185, 5.719, 22.091], [2.074, 0.493, 18.52], [6.322, 7.471, 22.38], [6.113, 0.434, 20.14], [6.322, 0.47, 22.379], [7.138, 7.286, 16.382], [7.435, 5.72, 22.094], [10.204, 7.476, 23.85], [3.593, 7.519, 20.092], [3.658, 2.22, 23.482], [4.908, 2.226, 21.897], [4.953, 3.975, 23.852], [4.954, 0.472, 23.852], [4.906, 5.729, 21.896], [9.17, 7.728, 14.65], [8.735, 3.95, 19.794], [10.053, 9.826, 16.024], [2.12, 4.455, 16.286], [6.13, 5.642, 18.33], [3.071, 9.05, 16.309], [4.382, 5.933, 14.649], [9.02, 3.478, 13.314], [0.909, 5.839, 16.164], [4.606, 8.785, 15.435], [6.395, 8.966, 16.001], [8.098, 7.635, 12.166], [6.983, 9.079, 14.218], [8.268, 6.064, 15.373], [5.436, 0.865, 14.103], [2.135, 0.115, 16.425], [6.139, 2.287, 18.226], [3.188, 5.459, 18.749]]}, "structure_after_r2SCAN": {"cell_angstrom": [10.5, 10.5, 29.0], "elements": "O Si O Si O O O Si Si Si Si O O O O O O O Si O O O O O O O O Si Si O O O Si Si Si Si O O O O O Si O Si Si O O Si O O O Si Si Si O O Si O O O O O O O O O O Si Si O O Si O O O Hf Hf O O O O Hf Hf O O Hf O O O Hf Hf O Hf O O O O O O Hf Hf Hf O Hf Hf O O O O O O O O O Hf Hf Hf O O O O Hf Hf O O O Hf O O Hf O Hf Hf O Hf O O O O Hf O O O O O O Ba O O Ga Ba Ba Ga O Ga O O Ga Ba O O O", "tags": "000111001000100001110011001000101100001100001110000111111100111110111110122111221122221221111121112222111211111111122221222222111121212122122222111111111111111111", "positions_angstrom": [[5.39, 8.342, 5.726], [2.246, 3.444, 5.809], [2.34, 6.485, 7.793], [2.339, 8.891, 11.377], [9.238, 5.113, 10.682], [5.484, 9.879, 12.211], [1.194, 2.421, 5.092], [0.856, 8.887, 6.308], [7.912, 4.48, 9.94], [4.861, 2.137, 6.424], [2.404, 6.354, 6.164], [0.125, 1.775, 7.417], [9.588, 9.534, 10.293], [1.341, 10.381, 5.87], [5.27, 7.155, 8.041], [6.27, 3.005, 6.436], [5.158, 4.375, 8.284], [3.348, 3.7, 10.002], [1.64, 1.283, 11.104], [5.59, 6.987, 12.437], [3.773, 2.955, 5.517], [7.704, 4.504, 8.32], [9.149, 9.63, 13.012], [3.636, 4.594, 12.619], [3.962, 6.274, 5.796], [1.108, 8.76, 7.905], [2.416, 8.072, 10.002], [6.443, 4.4, 7.289], [5.823, 9.786, 6.339], [7.312, 9.922, 5.75], [7.377, 0.419, 10.121], [1.628, 7.661, 5.569], [6.986, 6.218, 12.122], [6.937, 1.799, 10.853], [0.986, 2.712, 8.397], [5.941, 8.342, 8.897], [6.418, 5.698, 6.296], [5.719, 9.681, 7.968], [2.587, 10.482, 11.133], [0.87, 8.779, 12.051], [4.353, 1.982, 7.975], [0.433, 1.247, 5.913], [5.031, 0.62, 5.866], [8.786, 10.09, 6.303], [10.151, 9.806, 11.764], [5.121, 8.281, 10.252], [3.435, 8.266, 12.346], [1.553, 7.498, 8.807], [9.752, 8.802, 6.04], [9.444, 0.815, 5.451], [1.853, 4.984, 5.474], [2.735, 3.986, 11.504], [0.236, 5.148, 10.074], [5.014, 8.434, 11.868], [0.204, 0.855, 11.81], [2.164, 2.505, 12.001], [8.327, 8.234, 13.421], [5.558, 2.392, 10.227], [0.121, 3.906, 9.044], [8.699, 10.322, 7.918], [7.53, 8.368, 9.21], [6.79, 5.337, 10.755], [7.346, 5.296, 13.41], [0.351, 6.6, 9.399], [1.469, 1.728, 9.575], [2.088, 3.343, 7.408], [1.343, 4.856, 11.208], [8.28, 9.812, 9.379], [4.584, 3.106, 9.148], [8.058, 2.932, 10.388], [7.06, 1.83, 12.44], [5.295, 6.881, 6.439], [7.064, -0.302, 16.13], [7.662, -0.127, 23.575], [7.333, 8.623, 21.762], [4.768, 5.206, 19.487], [7.3, -0.014, 18.096], [0.749, 6.815, 19.919], [10.102, -0.122, 23.524], [4.805, 8.629, 21.566], [2.081, 6.812, 16.126], [1.857, 3.32, 17.866], [0.971, 3.373, 22.051], [2.411, 3.372, 23.577], [4.852, 6.877, 23.524], [8.807, 5.123, 23.151], [8.749, -0.072, 19.62], [7.661, 3.373, 23.58], [2.084, 1.623, 21.763], [9.838, 1.656, 19.354], [7.331, 6.846, 18.187], [3.535, -0.184, 19.572], [7.437, 3.435, 17.622], [8.522, 8.624, 17.86], [2.412, -0.128, 23.577], [8.739, 6.866, 19.705], [0.766, -0.075, 19.894], [0.756, 8.627, 18.045], [7.334, 1.624, 21.764], [3.556, 5.122, 23.152], [3.557, 8.621, 23.151], [6.221, 3.374, 22.052], [7.519, 3.88, 15.731], [9.815, 5.112, 19.398], [9.824, 8.646, 19.464], [2.084, 8.623, 21.762], [3.223, 1.906, 18.231], [6.038, 6.887, 19.88], [0.658, 5.26, 17.792], [5.545, 3.367, 19.971], [9.956, 4.923, 14.917], [8.578, 1.572, 17.652], [5.968, 8.542, 17.857], [0.749, 3.402, 19.766], [4.785, 1.537, 19.438], [0.97, -0.127, 22.052], [8.807, 1.623, 23.152], [10.102, 3.378, 23.521], [10.056, 1.63, 21.567], [8.579, 5.252, 17.751], [7.662, 6.873, 23.576], [0.971, 6.873, 22.049], [8.807, 8.623, 23.151], [2.411, 6.871, 23.575], [10.055, 8.632, 21.565], [10.055, 5.132, 21.566], [4.662, 8.607, 19.412], [3.26, 8.497, 17.865], [0.71, 1.52, 17.811], [2.044, 6.815, 18.374], [2.084, 5.121, 21.762], [2.024, -0.077, 18.22], [6.221, 6.873, 22.051], [6.028, -0.138, 19.832], [6.22, -0.128, 22.05], [7.028, 6.769, 16.101], [7.334, 5.122, 21.765], [10.102, 6.878, 23.522], [3.523, 6.927, 19.749], [3.556, 1.622, 23.153], [4.806, 1.629, 21.568], [4.851, 3.377, 23.524], [4.852, -0.126, 23.523], [4.805, 5.132, 21.567], [9.179, 7.437, 14.532], [8.663, 3.386, 19.444], [9.951, 9.621, 15.824], [1.998, 3.834, 15.973], [6.045, 5.055, 17.98], [2.992, 8.513, 15.986], [4.62, 5.565, 14.636], [9.133, 3.234, 13.079], [0.92, 5.32, 15.846], [4.572, 8.278, 15.203], [6.331, 8.498, 15.781], [8.115, 7.399, 12.03], [6.961, 8.723, 14.047], [8.251, 5.662, 15.146], [5.586, 0.696, 14.14], [2.073, -0.423, 16.128], [6.064, 1.732, 17.916], [3.118, 4.847, 18.434]]}, "run_times": ["melt and quench of 2 cells with the learned potential PET-MAD, 64 runs (162 atoms): 2,363 to 5,085 s each on 4 vCPUs (AMD EPYC, Intel Xeon).", "r²SCAN relaxation, 128 runs (162 atoms): 105 to 721 s each on 16 vCPUs (AMD EPYC, Intel Xeon).", "HSE06 single point, 4 runs (162 atoms): 420 to 1,134 s each on 16 vCPUs (AMD EPYC, Intel Xeon)."]}